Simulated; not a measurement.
{"formula": "Cs3MgBr6", "space_group": "Cmc2_1", "property": "Bader charges", "method": {"name": "r²SCAN+rVV10, with Bader's analysis of the density", "program": "our DFT code", "known_error": "In our tests on over 100 crystals, our DFT code's and VASP's mean charges of an element differed by 0.01 e in the median, and by about 0.3 e at most, in perchlorates, where our DFT code's match a calculation with all the electrons."}, "notes": ["Sites are numbered by element in the order of the structure's list, and are given only where an element's atoms differ by 0.05 e or more.", "A Bader charge is not an oxidation state: in a salt it's usually smaller, and in an alloy it also counts how the atoms share the space.", "Our own script averages the atoms' charges, and gives any maximum of the density on a bond between two like atoms of a non-metal or metalloid to those atoms.", "Electrons between the atoms, as in an electride, count as an atom's unless the density has a maximum there."], "caution": "The crystal's structure or ground state is in some doubt; see the notes after the results.", "structure": {"cell": {"a": 15.378, "b": 19.381, "c": 5.851}, "sites": [["Cs", "4a", 0, 0.1175, 0], ["Cs", "8b", 0.183, 0.3835, 0.0279], ["Mg", "4a", 0, 0.2942, 0.5576], ["Br", "4a", 0, 0.2892, 0.1274], ["Br", "4a", 0, 0.4217, 0.6199], ["Br", "8b", 0.1398, 0.2325, 0.6351], ["Br", "8b", 0.1582, 0.0012, 0.2649]], "relaxed_in": "r²SCAN+rVV10", "starting_structure": "a calculated one from the Alexandria database"}, "values": {"mean_charges_e": {"Cs": 0.86, "Mg": 1.69, "Br": -0.71}, "charges_of_unlike_sites_e": {"Br1": -0.85, "Br2": -0.86, "Br3": -0.85, "Br4": -0.43}, "mean_basin_volumes_Å3": {"Cs": 40.3, "Mg": 6.3, "Br": 43.8}}, "ground_state": {"method": "r²SCAN+rVV10", "program": "our DFT code", "energy_above_hull_meV_per_atom": 105, "magnetic_order": "none"}, "notes_on_the_results": {"notes": ["The basins leave out 10% of the cell, where the density is under 0.001 electrons per bohr³.", "The remaining notes are on the crystal's structure and ground state.", "In our runs, under 1% of the halogen-rich crystals that began from a measured structure were metals without moments. So the real crystal may distort, split its valences or take moments, and have a gap, though HSE06 seldom opened one in such a metal's own structure."]}, "run_times": {"this_property": ["Our DFT code, r²SCAN+rVV10 single point with Bader charges (20 atoms, 120 k-points): 40 s on 16 vCPUs (Intel Xeon)."]}}